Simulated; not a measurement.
{"subject": "A step of wet etching: the Si–N bond of Si(OPO(OH)₂)(OH)₂–NHSiH₃, attacked in water by F⁻ with NH₄⁺, with 3 further water molecules", "context": "The cluster is a free molecule that stands for one site of nitride in phosphoric acid, with no lattice to hold it. The etchant is met in ammonium fluoride. Clusters and etchants are crossed systematically, so this needn't be a workable etch, and one step's rate isn't a film's etch rate.", "cluster_smiles": "O=P(O)(O)O[Si:1](O)(O)[NH:2][SiH3]", "etchant_smiles": "[F-:3].[NH4+]", "numbered_atoms": "1 is the centre, 2 leaves it, and 3 or an atom like it attacks. Protons on N, O, S and halogens are free to move, so the names are of the starting forms.", "total_charge": 0, "method": {"search": "A learned potential (OrbMol-v2), with a correction for the solvent that we fitted to DFT, searched at random for the complexes, intermediates and saddles, with protons passing directly or by way of the other molecules. It kept only paths on which the named etchant breaks the named bond, though a water may bind the centre too, and which leave the cluster's other bonds whole. So an attack by another of the molecules, on another bond or on a capping group may be faster. Most of that search ran on a quicker network that we taught to copy the potential, which then refined the lowest. All structures are closed shells, so no path by way of radicals, or of the solid's own electrons and holes, was searched.", "structures_and_vibrations": "B3LYP-D4 in PySCF, in a C-PCM continuum of water with SMD's radii (but at least 2 Å for metals), then converged the lowest candidates, followed each saddle downhill to both its ends by relaxations in short steps, and gave the vibrations, by differences of its forces. Its basis is def2-SVP on H to F, and def2-TZVP on heavier atoms without the main groups' f functions, with diffuse functions on N, chalcogens and halogens. Every structure, vibration and energy here is from DFT or beyond. ", "energies": "Final energies are single points by PySCF, in the def2-TZVPD basis with density fitting, in SMD's continuum of water at 25 °C, with SMD18's radii for Br and I and at least 2 Å for each metal. Elements past Kr have def2's scalar-relativistic core potentials, and there is no other relativity, no spin–orbit coupling and no counterpoise correction. The second continuum is C-PCM, with 1.2 times the van der Waals radii (1.32 Å for H, and at least 2.4 Å for metals) and no surface tensions. The values in a vacuum are on the same structures. There most ions with two or more negative charges don't bind their last electrons, which only the basis holds in. CCSD(T) is a composite estimate of its basis limit in a vacuum, with ωB97M-V's solvation energy added: Hartree–Fock in quadruple zeta, MP2's correlation extrapolated from triple and quadruple zeta (both by PySCF), and Psi4's DLPNO-CCSD(T) less its local MP2 in triple zeta, with its normal cut-offs, but for a tight one on pairs and looser ones on triples. The bases are jun-cc-pV(n+d)Z for H, B to F and Al to Cl, cc-pwCVnZ for the d block, and aug-cc-pwCVnZ less its highest diffuse shell for the heavier p block, with core potentials from Cu on. The d block's outer cores and the heavier p block's d shells are correlated, and other cores are frozen. On 14 small reactions of ours, the local approximation was 0.014 eV (0.6% of their mean size) from canonical CCSD(T) on average, and at most 0.04 eV (3%), and bound every complex a little too weakly.", "charges_and_bond_orders": "Charges, Wiberg's bond orders (both in intrinsic atomic orbitals) and frontier levels are ωB97M-V's in SMD. Atoms are numbered by their lines in that point's own structure, and angles are in degrees.", "free_energies": "A free energy adds to each method's energy the zero-point and thermal terms of a rigid rotor and harmonic oscillator, with Grimme's free-rotor entropy for soft modes, at 1 mol/L. Each state is the lowest arrangement that was found for it, with no symmetry number or entropy of conformers, so values are for one bond. Changes of conformer and of hydrogen bonds, the moves of protons away from an intermediate's centre or within the reactants' and products' complexes, and a metal's uptake of water are all taken to be fast.", "barriers_and_rates": "The barrier is the largest rise in free energy along the path, from the separate reactants, their complex, or any intermediate that is reached before that rise's top. B3LYP-D4, with estimated thermal terms, judges which minima off the path are so reached. But where such a minimum seemed deep enough to raise the barrier, and its way in lay within about 30 kJ/mol of that top, ωB97M-V at 25 °C settles it for all methods. Every method's barrier is along the path that is lowest by ωB97M-V, which needn't be its own lowest. Rates are Eyring's, with no tunnelling or recrossing. The continuum is that of pure water at 25 °C at every temperature, which is a rough stand-in for a hot or concentrated bath, and its own entropy is counted in the energy. Bringing molecules together costs a gas's entropy here, so a barrier from the separate reactants probably grows too fast with temperature, by roughly 15 kJ/mol in 100 K, and these rates give no reliable activation energy."}, "known_errors": "These calculations missed their check against measurements, in every method. On 31 measured rates of molecules in water, ωB97M-V's barriers are 13 kJ/mol (17%) off on average, which is over a hundredfold in rate. It orders 49 of 53 clearly different pairs of molecules' rates rightly, but its differences are about as far off as the measured ones are large. Against 19 etch rates of Si, Ge and their compounds, each taken as one site's barrier, it's 27 kJ/mol (30%) off, and orders only 16 of 21 clear pairs rightly, so it doesn't predict selectivities. Its 22 activation energies are 30 kJ/mol (51%) too low on average. No molecule tested an oxidation, fluoride's attack on Si, or any bond of Si or Ge but Si–O, and nothing tested HfO₂, ZrO₂, a low-k film or any III–V compound but AlN. For Si–N bonds, ωB97M-V's barriers are 38 kJ/mol (40%) too low on average against six etch rates of silicon nitride, and they wrongly make it faster than silica in dilute HF. In our own tests, three new searches in place of the one, with an earlier and less thorough way of following them up, moved 102 barriers by 4 kJ/mol (6%) on average, 13 of them by over 10, and by at most 26. Converging and vibrating the structures again in a triple-zeta basis on every atom moved 21 smaller cases' barriers by 1.2 kJ/mol (1.4%) on average, and by at most 4. The forces leave out the grid's response. Adding it, on a finer grid, moved 34 structures' free energies by 0.3 kJ/mol on average (0.4% of a typical barrier), and by at most 3.", "separate_reactants": {"about": "The zero of every level is the cluster alone at 1 mol/L, and the etchant together with its waters at 1 mol/L, each in the continuum. That leaves out the coming together of F⁻ and NH₄⁺ from a dilute bath, whose free energy is −6 kJ/mol by ωB97M-V at 1 mol/L, from three waters round each. The etchant's waters are arranged as in a further search, for forms with fewer hydrogen bonds, whose softer vibrations lower the free energy. ", "cluster": {"centre": "Si6", "centre's_charge": 1.92, "centre's_neighbours": [{"atoms": "Si6–N9", "group": "NH(Si), which leaves", "length_ang": 1.685, "bond_order": 0.82, "charge": -1.21, "hydrogen_bonds_accepted": 0}, {"atoms": "Si6–O5", "group": "O(P)", "length_ang": 1.676, "bond_order": 0.62, "charge": -0.97, "hydrogen_bonds_accepted": 0, "angle_from_the_leaving_atom": 114}, {"atoms": "Si6–O7", "group": "OH", "length_ang": 1.639, "bond_order": 0.74, "charge": -0.89, "hydrogen_bonds_accepted": 1, "angle_from_the_leaving_atom": 113}, {"atoms": "Si6–O8", "group": "OH", "length_ang": 1.624, "bond_order": 0.79, "charge": -0.9, "hydrogen_bonds_accepted": 0, "angle_from_the_leaving_atom": 107}], "highest_filled_eV": -10.214, "lowest_empty_eV": 0.597}, "etchant_with_its_waters": {"molecules": "F⁻ + NH₄⁺ + 3 H₂O", "highest_filled_eV": -11.274, "imaginary_modes_counted_as_real_per_cm": ["50i", "33i", "23i", "15i"]}}, "mechanism": "associative: the centre takes a new group, and the bond breaks afterwards", "lowest_path_found": [{"point": "the reactants' complex", "molecules": "Si₂H₇PNO₆⁻ + HF + NH₄⁺ + 3 H₂O", "free_energy_at_25_C_kJ_per_mol": {"ωB97M-V": -16.1, "PBE0-D3(BJ)": -27.4, "r²SCAN-D4": -26.0, "LC-ωPBE-D3(BJ)": -14.7, "ωB97M-V in C-PCM": -25.3}, "energy_without_thermal_terms_by_ωB97M-V_kJ_per_mol": -95.8, "centre": "Si6", "centre's_charge": 1.9, "centre's_neighbours": [{"atoms": "Si6–N9", "group": "NH(Si), which leaves", "length_ang": 1.695, "bond_order": 0.8, "charge": -1.21, "hydrogen_bonds_accepted": 0}, {"atoms": "Si6–O5", "group": "O(P)", "length_ang": 1.652, "bond_order": 0.66, "charge": -0.98, "hydrogen_bonds_accepted": 0, "angle_from_the_leaving_atom": 114}, {"atoms": "Si6–O7", "group": "OH", "length_ang": 1.625, "bond_order": 0.78, "charge": -0.93, "hydrogen_bonds_accepted": 0, "angle_from_the_leaving_atom": 108}, {"atoms": "Si6–O8", "group": "OH", "length_ang": 1.643, "bond_order": 0.74, "charge": -0.89, "hydrogen_bonds_accepted": 1, "angle_from_the_leaving_atom": 112}]}, {"point": "saddle 1", "what": "Between the two ends of its descents, Si6–F11 forms.", "unstable_mode_per_cm": "148i", "that_mode_mostly_changes": ["Si6–F11"], "free_energy_at_25_C_kJ_per_mol": {"ωB97M-V": 21.0, "PBE0-D3(BJ)": 15.6, "r²SCAN-D4": 7.6, "LC-ωPBE-D3(BJ)": 23.7, "ωB97M-V in C-PCM": 21.0}, "energy_without_thermal_terms_by_ωB97M-V_kJ_per_mol": -73.1, "centre": "Si6", "centre's_charge": 1.89, "centre's_neighbours": [{"atoms": "Si6–N9", "group": "NH₂(Si), which leaves", "length_ang": 1.845, "bond_order": 0.54, "charge": -0.96, "hydrogen_bonds_accepted": 0}, {"atoms": "Si6–O5", "group": "O(P)", "length_ang": 1.623, "bond_order": 0.72, "charge": -0.98, "hydrogen_bonds_accepted": 0, "angle_from_the_leaving_atom": 101}, {"atoms": "Si6–O7", "group": "OH", "length_ang": 1.615, "bond_order": 0.8, "charge": -0.91, "hydrogen_bonds_accepted": 0, "angle_from_the_leaving_atom": 97}, {"atoms": "Si6–O8", "group": "OH", "length_ang": 1.63, "bond_order": 0.78, "charge": -0.9, "hydrogen_bonds_accepted": 0, "angle_from_the_leaving_atom": 97}, {"atoms": "Si6–F11", "group": "F", "length_ang": 2.396, "bond_order": 0.16, "charge": -0.65, "hydrogen_bonds_accepted": 3, "angle_from_the_leaving_atom": 174}]}, {"point": "intermediate 1", "what": "an adduct", "molecules": "Si₂H₈PNO₆F⁻ + NH₄⁺ + 3 H₂O", "free_energy_at_25_C_kJ_per_mol": {"ωB97M-V": -37.7, "PBE0-D3(BJ)": -40.0, "r²SCAN-D4": -45.0, "LC-ωPBE-D3(BJ)": -33.1, "ωB97M-V in C-PCM": -40.7}, "energy_without_thermal_terms_by_ωB97M-V_kJ_per_mol": -137.1, "centre": "Si6", "centre's_charge": 1.9, "centre's_neighbours": [{"atoms": "Si6–N9", "group": "NH₂(Si), which leaves", "length_ang": 1.975, "bond_order": 0.42, "charge": -0.95, "hydrogen_bonds_accepted": 0}, {"atoms": "Si6–O5", "group": "O(P)", "length_ang": 1.669, "bond_order": 0.64, "charge": -0.99, "hydrogen_bonds_accepted": 0, "angle_from_the_leaving_atom": 88}, {"atoms": "Si6–O7", "group": "OH", "length_ang": 1.661, "bond_order": 0.73, "charge": -0.91, "hydrogen_bonds_accepted": 0, "angle_from_the_leaving_atom": 86}, {"atoms": "Si6–O8", "group": "OH", "length_ang": 1.671, "bond_order": 0.69, "charge": -0.88, "hydrogen_bonds_accepted": 1, "angle_from_the_leaving_atom": 86}, {"atoms": "Si6–F11", "group": "F", "length_ang": 1.703, "bond_order": 0.52, "charge": -0.63, "hydrogen_bonds_accepted": 0, "angle_from_the_leaving_atom": 178}]}, {"point": "saddle 2", "what": "Between the two ends of its descents, Si6–N9 breaks.", "unstable_mode_per_cm": "85i", "that_mode_mostly_changes": ["Si6–N9"], "free_energy_at_25_C_kJ_per_mol": {"ωB97M-V": -30.1, "PBE0-D3(BJ)": -30.9, "r²SCAN-D4": -40.4, "LC-ωPBE-D3(BJ)": -20.6, "ωB97M-V in C-PCM": -30.6}, "energy_without_thermal_terms_by_ωB97M-V_kJ_per_mol": -112.5, "centre": "Si6", "centre's_charge": 1.98, "centre's_neighbours": [{"atoms": "Si6–N9", "group": "NH₂(Si), which leaves", "length_ang": 2.933, "bond_order": 0.07, "charge": -1.01, "hydrogen_bonds_accepted": 0}, {"atoms": "Si6–O5", "group": "O(P)", "length_ang": 1.628, "bond_order": 0.7, "charge": -0.99, "hydrogen_bonds_accepted": 0, "angle_from_the_leaving_atom": 77}, {"atoms": "Si6–O7", "group": "OH", "length_ang": 1.629, "bond_order": 0.76, "charge": -0.9, "hydrogen_bonds_accepted": 0, "angle_from_the_leaving_atom": 75}, {"atoms": "Si6–O8", "group": "OH", "length_ang": 1.601, "bond_order": 0.83, "charge": -0.93, "hydrogen_bonds_accepted": 0, "angle_from_the_leaving_atom": 80}, {"atoms": "Si6–F11", "group": "F", "length_ang": 1.636, "bond_order": 0.58, "charge": -0.59, "hydrogen_bonds_accepted": 1, "angle_from_the_leaving_atom": 178}]}, {"point": "the products' complex", "molecules": "SiH₂PO₆F²⁻ + SiH₆N⁺ + NH₄⁺ + 3 H₂O", "free_energy_at_25_C_kJ_per_mol": {"ωB97M-V": -41.8, "PBE0-D3(BJ)": -57.2, "r²SCAN-D4": -61.2, "LC-ωPBE-D3(BJ)": -39.9, "ωB97M-V in C-PCM": -45.0}, "energy_without_thermal_terms_by_ωB97M-V_kJ_per_mol": -131.5, "centre": "Si6", "centre's_charge": 1.93, "centre's_neighbours": [{"atoms": "Si6–N9", "group": "NH₃(Si), which leaves", "length_ang": 3.585, "bond_order": 0, "charge": -0.82, "hydrogen_bonds_accepted": 0}, {"atoms": "Si6–O5", "group": "O(P)", "length_ang": 1.664, "bond_order": 0.65, "charge": -1.0, "hydrogen_bonds_accepted": 0}, {"atoms": "Si6–O7", "group": "O", "length_ang": 1.576, "bond_order": 0.98, "charge": -1.08, "hydrogen_bonds_accepted": 2}, {"atoms": "Si6–O8", "group": "OH", "length_ang": 1.634, "bond_order": 0.76, "charge": -0.94, "hydrogen_bonds_accepted": 0}, {"atoms": "Si6–F11", "group": "F", "length_ang": 1.62, "bond_order": 0.6, "charge": -0.6, "hydrogen_bonds_accepted": 0}]}], "barrier": {"at_25_C_kJ_per_mol": {"ωB97M-V": 37.1, "PBE0-D3(BJ)": 42.9, "r²SCAN-D4": 33.6, "LC-ωPBE-D3(BJ)": 38.5, "ωB97M-V in C-PCM": 46.3}, "range_over_the_methods_kJ_per_mol": 12.7, "that_range_as_percent_of_ωB97M-V's_barrier": 34, "by_ωB97M-V_it_runs": "from the reactants' complex to saddle 1", "its_parts_by_ωB97M-V_kJ_per_mol": {"energy_in_a_vacuum": 73.3, "the_continuum": -50.5, "zero_point_energy": 9.6, "thermal_enthalpy": -3.8, "minus_T_times_entropy": 8.6}, "the_same_rise_by_the_structures'_B3LYP-D4_kJ_per_mol": 41.6}, "rates": [{"celsius": 25, "barrier_by_ωB97M-V_kJ_per_mol": 37.1, "log10_of_the_rate_per_second_with_1_mol_per_L_of_etchant_with_its_parts_together": {"ωB97M-V": 6.3, "PBE0-D3(BJ)": 5.3, "r²SCAN-D4": 6.9, "LC-ωPBE-D3(BJ)": 6.1, "ωB97M-V in C-PCM": 4.7}}, {"celsius": 80, "barrier_by_ωB97M-V_kJ_per_mol": 38.3, "log10_of_the_rate_per_second_with_1_mol_per_L_of_etchant_with_its_parts_together": {"ωB97M-V": 7.2, "PBE0-D3(BJ)": 6.3, "r²SCAN-D4": 7.7, "LC-ωPBE-D3(BJ)": 7.0, "ωB97M-V in C-PCM": 5.8}}], "other_minima": [{"point": "intermediate 2", "what": "an adduct", "molecules": "Si₂H₈PNO₆F⁻ + NH₄⁺ + 3 H₂O", "free_energy_at_25_C_kJ_per_mol": {"ωB97M-V": -27.9, "PBE0-D3(BJ)": -29.6, "r²SCAN-D4": -31.6, "LC-ωPBE-D3(BJ)": -23.2, "ωB97M-V in C-PCM": -36.7}, "energy_without_thermal_terms_by_ωB97M-V_kJ_per_mol": -121.0, "centre": "Si6", "centre's_charge": 1.87, "centre's_neighbours": [{"atoms": "Si6–N9", "group": "NH(Si), which leaves", "length_ang": 1.721, "bond_order": 0.77, "charge": -1.19, "hydrogen_bonds_accepted": 0}, {"atoms": "Si6–O5", "group": "O(P)", "length_ang": 1.822, "bond_order": 0.45, "charge": -0.99, "hydrogen_bonds_accepted": 0, "angle_from_the_leaving_atom": 89}, {"atoms": "Si6–O7", "group": "OH", "length_ang": 1.697, "bond_order": 0.64, "charge": -0.86, "hydrogen_bonds_accepted": 2, "angle_from_the_leaving_atom": 121}, {"atoms": "Si6–O8", "group": "OH", "length_ang": 1.689, "bond_order": 0.67, "charge": -0.88, "hydrogen_bonds_accepted": 1, "angle_from_the_leaving_atom": 123}, {"atoms": "Si6–F11", "group": "F", "length_ang": 1.716, "bond_order": 0.5, "charge": -0.65, "hydrogen_bonds_accepted": 0, "angle_from_the_leaving_atom": 93}]}], "ways_into_side_wells": [{"from": "the reactants' complex", "to": "intermediate 2", "point": "saddle 3", "what": "Between the two ends of its descents, Si6–F11 forms and H30 moves from O14 to O1.", "unstable_mode_per_cm": "145i", "that_mode_mostly_changes": ["Si6–F11"], "free_energy_at_25_C_kJ_per_mol": {"ωB97M-V": 24.4, "PBE0-D3(BJ)": 16.7, "r²SCAN-D4": 10.1, "LC-ωPBE-D3(BJ)": 27.5, "ωB97M-V in C-PCM": 26.2}, "energy_without_thermal_terms_by_ωB97M-V_kJ_per_mol": -70.3, "centre": "Si6", "centre's_charge": 1.87, "centre's_neighbours": [{"atoms": "Si6–N9", "group": "NH(Si), which leaves", "length_ang": 1.725, "bond_order": 0.76, "charge": -1.17, "hydrogen_bonds_accepted": 1}, {"atoms": "Si6–O5", "group": "O(P)", "length_ang": 1.647, "bond_order": 0.67, "charge": -0.98, "hydrogen_bonds_accepted": 0, "angle_from_the_leaving_atom": 119}, {"atoms": "Si6–O7", "group": "OH", "length_ang": 1.648, "bond_order": 0.75, "charge": -0.91, "hydrogen_bonds_accepted": 0, "angle_from_the_leaving_atom": 120}, {"atoms": "Si6–O8", "group": "OH", "length_ang": 1.685, "bond_order": 0.66, "charge": -0.9, "hydrogen_bonds_accepted": 1, "angle_from_the_leaving_atom": 102}, {"atoms": "Si6–F11", "group": "F", "length_ang": 2.246, "bond_order": 0.18, "charge": -0.64, "hydrogen_bonds_accepted": 1, "angle_from_the_leaving_atom": 78}], "other_changing_bonds": [{"atoms": "O1–H30", "length_ang": 1.461, "bond_order": 0.22}, {"atoms": "O14–H30", "length_ang": 1.048, "bond_order": 0.61}]}], "net_reaction": {"about": "That bond's reaction with the neutral reagent, between separate molecules in the continuum with no explicit water, each at 1 mol/L but for water, which is pure. Against eight measured equilibria, ωB97M-V's net reactions are 28 kJ/mol (109%) too favourable for the four in which HF replaces a borate's OH, and 6 (47%) off on average for the rest. Against the NBS tables (Wagman et al., J. Phys. Chem. Ref. Data 11, Suppl. 2, 1982), ωB97M-V in SMD hydrates a lone HF 14 kJ/mol (43%) too weakly, and a water 4 kJ/mol (16%) too strongly, which by itself makes the side with HF too high.", "smiles": "F + O=P(O)(O)O[Si](O)(O)N[SiH3] >> N[SiH3] + O=P(O)(O)O[Si](O)(O)F", "free_energy_at_25_C_kJ_per_mol": {"ωB97M-V": -62.4, "PBE0-D3(BJ)": -58.3, "r²SCAN-D4": -68.1, "LC-ωPBE-D3(BJ)": -56.4, "CCSD(T)": -63.2, "ωB97M-V in C-PCM": -62.5}, "energy_without_thermal_terms_by_ωB97M-V_kJ_per_mol": -48.9}, "other_saddles_or_held_points": {"about": "These are the structures' own B3LYP-D4 energies, with no thermal terms, above the reactants' complex. None is on the paths above.", "list": [{"between": ["an adduct", "an adduct"], "is_a_saddle": true, "energy_kJ_per_mol": 11.4, "changing_bonds_ang": ["O–H 1.21", "O–H 1.21"]}, {"between": ["intermediate 1", "an adduct"], "is_a_saddle": true, "energy_kJ_per_mol": 19.6, "changing_bonds_ang": ["Si–O 2.77"]}, {"between": ["the products' complex", "an adduct"], "is_a_saddle": true, "energy_kJ_per_mol": 23.5, "changing_bonds_ang": ["Si–N 3.13"]}, {"between": ["intermediate 2", "intermediate 1"], "is_a_saddle": true, "energy_kJ_per_mol": 45.8, "changing_bonds_ang": ["O–H 1.23", "N–H 1.46", "O–H 1.19", "O–H 1.11"]}]}, "starts_in_the_search": 10071, "doubts": ["Some of these results are doubtful; see the notes after them."], "series": ["Si(OH)₂R–NHSiH₃, in which what changes is the group R on the centre", "Si(OPO(OH)₂)(OH)₂–NHSiH₃ with each etchant"], "structures_ang": {"the separate cluster": ["O -1.229 -2.379 0.938", "P -1.022 -1.959 -0.573", "O -1.813 -2.811 -1.470", "O 0.541 -1.938 -0.850", "O -1.355 -0.430 -0.660", "Si -0.827 0.918 0.184", "O -0.561 0.235 1.651", "O -2.023 2.013 0.113", "N 0.556 1.636 -0.457", "Si 2.231 1.179 -0.323", "H -0.925 -1.688 1.571", "H 0.982 -2.806 -0.837", "H -0.129 0.725 2.366", "H -2.939 1.748 0.288", "H 0.372 2.398 -1.115", "H 2.731 0.523 -1.558", "H 3.053 2.390 -0.082", "H 2.358 0.244 0.815"], "the reactants' complex": ["O 1.502 -1.580 -1.398", "P 0.523 -1.546 -0.258", "O -0.631 -2.518 -0.315", "O 1.237 -1.789 1.139", "O -0.044 -0.061 -0.187", "Si -0.692 0.983 0.918", "O 0.509 1.641 1.793", "O -1.422 2.047 -0.100", "N -1.790 0.265 1.991", "Si -1.554 -0.094 3.675", "F -2.702 -1.903 -1.345", "N -1.910 0.550 -2.570", "O 0.654 -0.097 -3.550", "O 2.851 0.308 1.513", "O 3.551 0.226 -1.082", "H -1.812 -2.175 -0.897", "H 1.941 -1.111 1.356", "H 1.418 1.250 1.729", "H -2.045 2.696 0.258", "H -2.687 -0.028 1.601", "H -0.261 -0.785 3.898", "H -1.561 1.131 4.517", "H -2.669 -0.973 4.101", "H -2.532 0.916 -3.298", "H -0.960 0.356 -2.972", "H -1.823 1.236 -1.801", "H -2.299 -0.331 -2.187", "H 1.234 0.678 -3.598", "H 1.010 -0.636 -2.801", "H 3.229 0.382 0.594", "H 3.594 0.356 2.133", "H 3.311 1.026 -1.575", "H 2.832 -0.423 -1.282"], "saddle 1": ["O 1.739 2.686 0.821", "P 0.331 2.318 0.450", "O -0.466 3.295 -0.360", "O -0.529 1.948 1.735", "O 0.439 0.933 -0.370", "Si -0.184 -0.537 -0.663", "O -1.355 -1.082 0.307", "O 0.838 -1.556 -1.420", "N -1.250 -0.175 -2.125", "Si -2.542 -1.399 -2.527", "F 1.276 -1.230 1.105", "N 3.347 0.449 0.699", "O -0.512 -2.818 2.188", "O 0.737 0.215 3.239", "O -2.530 2.253 -1.706", "H 3.772 0.336 -0.226", "H 1.004 -0.372 2.486", "H -1.152 -1.718 1.043", "H 1.507 -1.935 -0.825", "H -0.645 -0.025 -2.944", "H -3.681 -1.116 -1.638", "H -2.886 -1.174 -3.945", "H -1.971 -2.741 -2.314", "H -1.734 0.760 -1.988", "H 4.082 0.405 1.412", "H 2.638 -0.306 0.861", "H 2.841 1.371 0.750", "H 0.351 -2.439 1.899", "H -0.525 -3.726 1.848", "H 1.565 0.580 3.587", "H -0.054 1.331 2.377", "H -2.654 2.743 -2.532", "H -1.797 2.724 -1.223"], "intermediate 1": ["O 2.253 -2.076 1.104", "P 1.010 -1.723 0.345", "O 1.188 -1.305 -1.099", "O 0.023 -2.973 0.436", "O 0.206 -0.588 1.114", "Si -0.282 0.996 0.920", "O -0.526 1.860 2.316", "O -0.756 1.546 -0.585", "N -2.148 0.380 1.123", "Si -3.457 1.491 0.574", "F 1.306 1.576 0.715", "N 3.067 0.682 -1.417", "O 4.395 -0.436 0.814", "O -2.321 -2.112 -0.508", "O -1.101 -0.627 -2.407", "H -1.210 0.232 -1.955", "H -0.890 -2.768 0.079", "H 0.235 2.389 2.598", "H -0.074 2.032 -1.072", "H -2.276 0.139 2.112", "H -3.059 2.883 0.856", "H -3.673 1.252 -0.865", "H -4.676 1.145 1.339", "H 2.307 -0.045 -1.438", "H 3.580 0.709 -2.303", "H 2.653 1.598 -1.221", "H 3.703 0.417 -0.630", "H 3.624 -1.040 0.980", "H 4.450 0.127 1.600", "H -3.058 -2.678 -0.781", "H -2.014 -1.628 -1.321", "H -0.229 -0.931 -2.046", "H -2.251 -0.521 0.621"], "saddle 2": ["O 1.177 -3.006 -0.260", "P 0.294 -1.813 -0.496", "O 0.242 -1.253 -1.888", "O -1.151 -2.181 0.043", "O 0.766 -0.655 0.518", "Si 1.659 0.700 0.655", "O 1.426 1.437 2.089", "O 1.774 1.653 -0.627", "N -1.079 1.742 0.527", "Si -1.919 1.334 1.984", "F 3.182 0.116 0.781", "N 3.302 -2.776 1.378", "O -3.149 -0.651 -0.734", "O -1.589 0.473 -2.686", "O 0.025 2.644 -2.334", "H -0.496 3.387 -1.992", "H -1.908 -1.580 -0.248", "H 2.012 1.188 2.821", "H 1.030 2.016 -1.187", "H -1.393 1.297 -0.335", "H -1.448 2.255 3.047", "H -3.403 1.465 1.904", "H -1.626 -0.067 2.366", "H 2.458 -2.902 0.740", "H 3.618 -1.799 1.317", "H 3.046 -2.986 2.349", "H 4.064 -3.400 1.091", "H -2.747 -0.199 -1.516", "H -3.868 -1.194 -1.091", "H -1.834 0.291 -3.605", "H -0.888 -0.201 -2.447", "H -0.633 1.926 -2.514", "H -0.945 2.737 0.348"], "the products' complex": ["O 1.007 -2.521 -0.455", "P 0.079 -1.501 -1.043", "O 0.703 -0.234 -1.587", "O -0.785 -2.221 -2.164", "O -1.009 -1.101 0.062", "Si -1.457 0.208 0.986", "O -0.258 0.840 1.789", "O -2.342 1.222 0.059", "N 1.821 1.481 0.288", "Si 1.794 3.227 -0.190", "F -2.555 -0.442 1.984", "N 0.553 -3.114 2.191", "O -1.143 1.554 -2.362", "O -2.470 -0.600 -3.405", "O 1.050 -0.691 3.490", "H 0.534 -0.080 2.881", "H -1.425 -1.620 -2.659", "H 1.033 1.255 0.998", "H -1.963 1.472 -0.820", "H 1.591 0.836 -0.509", "H 2.196 3.995 1.005", "H 2.747 3.397 -1.305", "H 0.405 3.507 -0.595", "H 0.738 -2.927 1.170", "H 0.743 -2.241 2.746", "H -0.428 -3.388 2.315", "H 1.152 -3.876 2.524", "H -0.347 0.993 -2.163", "H -0.818 2.391 -2.727", "H -2.080 0.279 -3.184", "H -2.416 -0.671 -4.370", "H 0.632 -0.602 4.360", "H 2.717 1.175 0.688"], "intermediate 2": ["O 2.330 0.478 0.232", "P 1.745 -0.990 0.206", "O 2.007 -1.623 1.525", "O 2.486 -1.778 -0.957", "O 0.262 -0.914 -0.194", "Si -0.823 -0.933 -1.658", "O -1.095 0.715 -1.356", "O 0.529 -1.299 -2.601", "N -1.789 -2.136 -0.896", "Si -1.594 -2.859 0.660", "F -1.830 -0.885 -3.047", "N -0.945 1.499 1.448", "O 0.402 -0.225 3.292", "O 0.742 3.755 0.920", "O 1.161 2.213 -1.338", "H -1.045 1.100 0.496", "H 1.931 -1.714 -1.789", "H 0.301 1.734 -1.458", "H 0.358 -1.426 -3.545", "H -2.603 -2.444 -1.426", "H -1.670 -1.891 1.782", "H -0.330 -3.624 0.806", "H -2.719 -3.820 0.820", "H -1.872 1.720 1.823", "H -0.383 2.373 1.371", "H 1.022 -0.766 2.746", "H -0.463 0.828 2.087", "H 0.976 0.319 3.853", "H -1.778 1.107 -1.921", "H 0.284 4.591 0.746", "H 0.944 3.382 0.033", "H 1.946 1.131 -0.433", "H 1.513 2.381 -2.225"], "saddle 3": ["O 2.036 0.652 -1.883", "P 0.802 1.452 -1.521", "O 0.295 2.411 -2.556", "O 1.046 2.276 -0.184", "O -0.333 0.399 -1.176", "Si -1.462 -0.211 -0.143", "O -2.584 -1.137 -0.918", "O -2.354 1.201 0.085", "N -0.990 -0.607 1.468", "Si -0.622 -2.196 2.094", "F -0.285 -2.096 -0.466", "N -2.377 2.913 -2.140", "O 3.384 -1.368 1.297", "O 2.049 -1.687 -0.978", "O 1.585 0.729 1.852", "H -2.974 2.583 -2.905", "H 1.351 1.715 0.600", "H -2.249 -2.020 -1.138", "H -3.154 1.135 0.625", "H -1.422 0.007 2.162", "H -1.518 -3.275 1.614", "H -0.854 -2.069 3.562", "H 0.793 -2.594 1.929", "H -2.535 2.330 -1.287", "H 1.039 -1.886 -0.744", "H -2.595 3.895 -1.942", "H -1.360 2.810 -2.401", "H 4.336 -1.207 1.196", "H 3.309 -2.090 1.942", "H 2.071 -0.719 -1.379", "H 2.561 -1.639 -0.119", "H 2.276 0.053 1.679", "H 0.735 0.238 1.775"]}, "notes_on_the_results": {"doubts": ["By ωB97M-V, the way into intermediate 2 is within 4 kJ/mol of the highest top still to be crossed, so it's uncertain whether that minimum is reached. With it the barrier is 49 kJ/mol."]}, "run_times": ["search by a learned potential (OrbMol-v2) plus a model of solvation (33 atoms): 818 s on 32 vCPUs (AMD EPYC).", "convergence of saddles, with the descents to their ends, by B3LYP-D4 in C-PCM water, in PySCF, 7 runs (33 atoms): 829 to 1,795 s each on 16 vCPUs (AMD EPYC, Intel Xeon).", "relaxation of the lowest candidates by B3LYP-D4 in C-PCM water, in PySCF, 4 runs (33 atoms): 649 to 1,138 s each on 16 vCPUs (AMD EPYC).", "vibrations by B3LYP-D4 in C-PCM water, in PySCF, 7 runs (33 atoms): 1,082 to 1,699 s each on 32 vCPUs (AMD EPYC, Intel Xeon).", "def2-TZVPD single points in PySCF, in four functionals in SMD water, and in ωB97M-V also in C-PCM and a vacuum, 8 runs (33 atoms): 918 to 1,342 s each on 8 vCPUs (AMD EPYC, Intel Xeon).", "search by a learned potential (OrbMol-v2) plus a model of solvation, 4 runs (13 to 18 atoms): 104 to 397 s each on 16 vCPUs (AMD EPYC, Intel Xeon).", "relaxation of the lowest candidates by B3LYP-D4 in C-PCM water, in PySCF (18 atoms): 240 s on 8 vCPUs (AMD EPYC).", "vibrations by B3LYP-D4 in C-PCM water, in PySCF, 2 runs (13 to 18 atoms): 157 to 286 s each on 16 vCPUs (AMD EPYC, Intel Xeon).", "relaxation of the lowest candidates by B3LYP-D4 in C-PCM water, in PySCF, 8 runs (2 to 15 atoms): 12 to 359 s each on 4 vCPUs (AMD EPYC, Intel Xeon).", "vibrations by B3LYP-D4 in C-PCM water, in PySCF, 3 runs (2 to 15 atoms): 7 to 250 s each on 4 vCPUs (AMD EPYC).", "search by a learned potential (OrbMol-v2) plus a model of solvation, 2 runs (2 to 7 atoms): 11 to 22 s each on 4 vCPUs (AMD EPYC).", "def2-TZVPD single points in PySCF, in four functionals in SMD water, and in ωB97M-V also in C-PCM and a vacuum, 5 runs (2 to 18 atoms): 11 to 383 s each on 4 vCPUs (AMD EPYC)."]}